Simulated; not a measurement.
{"formula": "Fe4OF7", "space_group": "Cc", "property": "Bader charges", "method": {"name": "r²SCAN+U (U = 2.5 eV on Fe), with Bader's analysis of the density", "program": "our DFT code", "known_error": "In our tests on over 100 crystals, our DFT code's and VASP's mean charges of an element differed by 0.01 e in the median, and by about 0.3 e at most, in perchlorates, where our DFT code's match a calculation with all the electrons."}, "notes": ["Sites are numbered by element in the order of the structure's list, and are given only where an element's atoms differ by 0.05 e or more.", "A Bader charge is not an oxidation state: in a salt it's usually smaller, and in an alloy it also counts how the atoms share the space.", "Our own script averages the atoms' charges, and gives any maximum of the density on a bond between two like atoms of a non-metal or metalloid to those atoms.", "The remaining notes are on the crystal's structure and ground state.", "In our tests on five chlorides and bromides, the gap in r²SCAN with a U was up to 1.5 eV too narrow. We have tested no fluoride, whose gap may be several eV too narrow.", "r²SCAN+U can choose the wrong magnetic order, or give one to a crystal that really has none."], "values": {"mean_charges_e": {"Fe": 1.7, "O": -1.2, "F": -0.8}, "charges_of_unlike_sites_e": {"Fe1": 2.0, "Fe2": 1.58, "Fe3": 1.59, "Fe4": 1.61}, "mean_basin_volumes_Å3": {"Fe": 9.3, "O": 13.9, "F": 13.2}}, "structure": {"cell": {"a": 6.482, "b": 18.831, "c": 5.706, "beta": 124.64}, "sites": [["Fe", "4a", 0, 0.0658, 0], ["Fe", "4a", 0.008, 0.1847, 0.5537], ["Fe", "4a", 0.4809, 0.0674, 0.0155], ["Fe", "4a", 0.4859, 0.1875, 0.5207], ["O", "4a", 0.1335, 0.1111, 0.8376], ["F", "4a", 0.1399, 0.1326, 0.3282], ["F", "4a", 0.1424, 0.3618, 0.8229], ["F", "4a", 0.1569, 0.3911, 0.3194], ["F", "4a", 0.33, 0.2605, 0.2207], ["F", "4a", 0.3295, 0.0126, 0.2346], ["F", "4a", 0.3481, 0.4858, 0.7118], ["F", "4a", 0.3613, 0.2382, 0.7465]], "relaxed_in": "r²SCAN+U (U = 2.5 eV on Fe)", "starting_structure": "a calculated one from the Alexandria database"}, "ground_state": {"method": "r²SCAN+U", "program": "our DFT code", "energy_above_hull_meV_per_atom": 38, "magnetic_order": "antiferromagnetic"}, "notes_on_the_results": {"notes": ["The remaining notes are on the crystal's structure and ground state.", "Another structure of this formula, one from the Materials Project in space group Cm, lies 7 meV per atom below the crystal."]}, "run_times": {"this_property": ["Our DFT code, r²SCAN+U single point with Bader charges (48 atoms, 64 k-points, spin-polarised): 10 min on 16 vCPUs (Intel Xeon)."]}}